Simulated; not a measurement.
{"formula": "Mo3Se2S4", "space_group": "P3m1", "property": "dielectric response", "method": {"name": "r²SCAN perturbation theory for the field, and r²SCAN+rVV10 finite displacements for the vibrations, at 0 K", "program": "dft", "known_error": "In our tests against measurements, in r²SCAN, electronic permittivities over 5, in transition metals' compounds, were typically 16% too high (12 crystals), and static ones under 20 in those compounds were 13% off (10, mostly measured at room temperature)."}, "notes": ["In our tests on crystals that have gaps under 1.5 eV and no Pb or Bi, the electronic permittivity was up to 40% off.", "The indices and the reflectance, at normal incidence, hold well below the gap and above the vibrations, and the polarisability is by Clausius and Mossotti's relation. A single permittivity is a mean over directions, and the single index and the reflectance follow from the mean electronic permittivity. The principal indices are listed lowest first, and the birefringence is their spread.", "Tensors have x along a and y in the plane of a and b, and a Born tensor is that of the atom at its site's listed position, with a row for each direction of the field. An element's sites are numbered in the structure's order.", "The listed frequencies are harmonic, at Γ and transverse, with each degenerate set given once. Stability away from Γ wasn't calculated."], "caution": "Some of these results are doubtful; see the notes after them.", "values": {"static_permittivity": 11.8, "electronic_permittivity": 11.6, "ionic_permittivity": 0.16, "refractive_index": 3.41, "principal_refractive_indices": [2.312, 3.847, 3.847], "birefringence": 1.535, "reflectance_below_the_gap": 0.299, "electronic_polarisability_Å3_per_formula_unit": 32.6, "static_permittivity_tensor": [[15.0, 0, 0], [0, 15.0, 0], [0, 0, 5.37]], "electronic_permittivity_tensor": [[14.8, 0, 0], [0, 14.8, 0], [0, 0, 5.35]], "born_charges_e": [{"site": "Mo1", "mean": -1.32, "tensor": [[-1.72, 0, 0], [0, -1.72, 0], [0, 0, -0.51]]}, {"site": "Mo2", "mean": -0.69, "tensor": [[-0.82, 0, 0], [0, -0.82, 0], [0, 0, -0.43]]}, {"site": "Mo3", "mean": -0.72, "tensor": [[-0.82, 0, 0], [0, -0.82, 0], [0, 0, -0.51]]}, {"site": "Se1", "mean": 0.65, "tensor": [[0.86, 0, 0], [0, 0.86, 0], [0, 0, 0.24]]}, {"site": "Se2", "mean": 0.65, "tensor": [[0.86, 0, 0], [0, 0.86, 0], [0, 0, 0.23]]}, {"site": "S1", "mean": 0.36, "tensor": [[0.41, 0, 0], [0, 0.41, 0], [0, 0, 0.24]]}, {"site": "S2", "mean": 0.37, "tensor": [[0.41, 0, 0], [0, 0.41, 0], [0, 0, 0.29]]}, {"site": "S3", "mean": 0.34, "tensor": [[0.41, 0, 0], [0, 0.41, 0], [0, 0, 0.21]]}, {"site": "S4", "mean": 0.35, "tensor": [[0.41, 0, 0], [0, 0.41, 0], [0, 0, 0.23]]}], "infrared_active_frequencies_cm-1": [4, 26, 37, 46, 171, 247, 280, 282, 294, 362, 377, 377, 409, 412, 464, 466], "permittivity_that_each_adds": [0.0, 0.0, 0.0, 0.0, 0.0, 0.0, 0.0, 0.0, 0.11, 0.0, 0.02, 0.02, 0.0, 0.0, 0.01, 0.0], "other_optical_frequencies_cm-1": [], "highest_polar_longitudinal_frequency_cm-1": 466}, "structure": {"cell": {"a": 3.214, "c": 19.581}, "sites": [["Mo", "1a", 0, 0, 0], ["Mo", "1a", 0, 0, 0.3572], ["Mo", "1b", "1/3", "2/3", 0.673], ["Se", "1b", "1/3", "2/3", 0.0863], ["Se", "1b", "1/3", "2/3", 0.9137], ["S", "1a", 0, 0, 0.5942], ["S", "1a", 0, 0, 0.7518], ["S", "1b", "1/3", "2/3", 0.2785], ["S", "1b", "1/3", "2/3", 0.436]], "relaxed_in": "r²SCAN+rVV10", "starting_structure": "a calculated one from the Alexandria database"}, "ground_state": {"method": "r²SCAN+rVV10", "program": "dft", "energy_above_hull_meV_per_atom": 20, "magnetic_order": "none"}, "notes_on_the_results": {"notes": ["The least direct gap is only 0.91 eV in r²SCAN+rVV10, whose gaps are usually too narrow, so the electronic permittivity and the figures that grow with it may be too large. In our tests r²SCAN's ε∞ was 7% above measurement in GaAs, but 29% in Cu₂O, whose band edge has d states.", "Of the 0.16 that the ions add to the mean permittivity, 0.11 comes from the vibration at 294 cm⁻¹ (kinetic energy 62% Mo and 38% Se), 0.02 from that at 377 cm⁻¹ (60% S and 40% Mo) and 0.02 from that at 377 cm⁻¹ (60% S and 40% Mo). The polar vibrations' mean frequency, weighted by what each adds and taken over inverse squares, is 317 cm⁻¹. That leaves out those under 294 cm⁻¹, which together add under 0.01.", "The lowest optical vibration's kinetic energy is 50% Mo, 27% Se and 23% S, and the highest one's 61% S and 39% Mo.", "The lowest frequency is too near zero to tell whether the crystal would distort, since for such a vibration a real one under 20 cm⁻¹ can't be told from an imaginary one.", "In this method a strain lowers the structure's energy, so it is mechanically unstable, and these values are for it undistorted.", "The remaining notes are on the crystal's structure and ground state.", "At its size, the gap in r²SCAN+rVV10 is typically 20 to 40% too narrow, by our tests, and can be under half the real one."]}, "run_times": {"this_property": ["r²SCAN+rVV10 finite-difference Γ-point phonons with their ground state (9 atoms, 200 k-points): 78 s on 16 vCPUs (AMD EPYC).", "r²SCAN DFPT permittivity and Born charges with their ground state (9 atoms, 200 k-points, further k-points of its own for the field's response): 22 s on 16 vCPUs (AMD EPYC).", "Together these used 27 vCPU-minutes."]}}